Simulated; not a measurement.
{"formula": "MgPt2Zn3Si2", "space_group": "P3m1", "property": "electric field gradients and quadrupole couplings", "method": {"name": "r²SCAN", "program": "dft", "known_error": "These runs use's own PAW data, which differ from the ground state's."}, "notes": ["The gradients are for atoms at rest. Vzz is the tensor's principal value of largest size. A coupling is the size of eQVzz/h, for the isotope's tabulated quadrupole moment Q (Stone, IAEA, INDC(NDS)-0833, 2021). A site's number counts its element's sites in the structure's order.", "Spin–orbit coupling is left out, which can move the gradients at and beside Pt. In our tests it moved some heavy elements' by next to nothing, and Bi's in Bi₂Se₃ by over half."], "caution": "Some of these results are doubtful; see the notes after them.", "values": {"sites": {"Mg": {"Vzz_1e21_V_per_m2": -0.44, "asymmetry": 0.0, "isotope": "25Mg", "quadrupole_coupling_size_MHz": 2.12, "highest_NQR_line_MHz": 0.637}, "Pt1": {"Vzz_1e21_V_per_m2": 10.6, "asymmetry": 0.0, "Vzz_axis": "along c (along its bonds to Mg and Zn)"}, "Pt2": {"Vzz_1e21_V_per_m2": 17.5, "asymmetry": 0.0, "Vzz_axis": "along c (towards a neighbouring Zn)"}, "Zn1": {"Vzz_1e21_V_per_m2": -2.0, "asymmetry": 0.0, "isotope": "67Zn", "quadrupole_coupling_size_MHz": 5.89, "highest_NQR_line_MHz": 1.77}, "Zn2": {"Vzz_1e21_V_per_m2": -0.65, "asymmetry": 0.0, "isotope": "67Zn", "quadrupole_coupling_size_MHz": 1.93, "highest_NQR_line_MHz": 0.578}, "Zn3": {"Vzz_1e21_V_per_m2": -1.53, "asymmetry": 0.0, "isotope": "67Zn", "quadrupole_coupling_size_MHz": 4.52, "highest_NQR_line_MHz": 1.36}, "Si1": {"Vzz_1e21_V_per_m2": 6.3, "asymmetry": 0.0}, "Si2": {"Vzz_1e21_V_per_m2": 6.96, "asymmetry": 0.0}}}, "structure": {"cell": {"a": 4.187, "c": 8.114}, "sites": [["Mg", "1a", 0, 0, 0], ["Pt", "1a", 0, 0, 0.3325], ["Pt", "1b", "1/3", "2/3", 0.8271], ["Zn", "1a", 0, 0, 0.654], ["Zn", "1b", "1/3", "2/3", 0.1648], ["Zn", "1b", "1/3", "2/3", 0.5017], ["Si", "1c", "2/3", "1/3", 0.319], ["Si", "1c", "2/3", "1/3", 0.819]], "relaxed_in": "r²SCAN", "starting_structure": "a calculated one from the Open Quantum Materials Database"}, "ground_state": {"method": "r²SCAN", "program": "dft", "energy_above_hull_meV_per_atom": 62, "magnetic_order": "none"}, "notes_on_the_results": {"notes": ["By Löwdin's projections in the DFT code, Pt1's d orbitals hold 9.15 electrons, and dxy + dx²−y² − (dxz + dyz)/2 − dz² is −0.07, with z along the axis of Vzz; Pt2's d orbitals hold 9.15 electrons, and dxy + dx²−y² − (dxz + dyz)/2 − dz² is −0.03, with z along the axis of Vzz. These counts move charge from anions to cations, so they compare only between sites with like neighbours, and to about 0.03 electron. A positive imbalance makes Vzz more positive, but uneven p orbitals, which aren't counted, often outweigh it.", "The gradient at Pt1 and Pt2 is what is left of large parts that cancel.", "At Mg, Zn1, Zn2, Zn3, Si1 and Si2, a coarser mesh of k-points may change the gradient by up to a quarter, or by 0.04 × 10²¹ V/m² where it is small.", "We haven't compared a gradient at Pt1 and Pt2 with measurement, so the known error doesn't cover it."]}, "run_times": {"this_property": ["r²SCAN single point with electric field gradients (8 atoms, 4,000 k-points): 77 s on 4 vCPUs (Intel Xeon).", "r²SCAN single point with electric field gradients on a coarser k-mesh as a check (8 atoms, 1,800 k-points): 41 s on 4 vCPUs (Intel Xeon).", "r²SCAN single point (8 atoms, 882 k-points): 43 s on 4 vCPUs (AMD EPYC).", "Together these used 11 vCPU-minutes."]}}